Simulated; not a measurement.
{"material": "amorphous SiO₂/largely crystalline HfO₂ with an oxide layer of 75% Dy and 25% Rb", "family": "dipole layers between amorphous silica and largely crystalline hafnia", "design": {"dopant": "Rb", "codopant": "Dy", "share": 75}, "added_cations_1e14_per_cm2": {"Dy": 5.44, "Rb": 1.81}, "method": "Learned potentials made this structure. NEP89 quenched the two films, and PET-MAD relaxed them, and then, with every mass set to 25 u, melted the middle of the stack at 5000 K, held it at 3200 K for 4.5 ps, cooled it to 1400 K in 9 ps and then to 100 K, and relaxed it. r²SCAN in our DFT code at 500 eV (PAW, Γ point, dipole correction) then relaxed it for up to 12 steps, towards 0.12 eV/Å. Atoms tagged 0 stayed where the potentials put them, and those tagged 2 moved as one body. The undoped stacks' and crystalline oxides' values were calculated beforehand in our DFT code, with the same PAW files. A threshold shift is the vacuum step of a blank, which is the same stack with a layer of HfO₂, less this stack's. The learned potential is poor for open 4f shells, so it melted Y in place of Dy, and only the DFT relaxation tells the two apart. There Dy is trivalent, with its 4f electrons held in the core, so their levels are left out of the gap.", "check_against_measurements": "This method missed its check: for six elements, differences between mean shifts were 0.32 V off, where 0.25 was allowed and predicting no change gives 0.44. That supports a large change's direction, and not its size. The other quantities are unchecked. Measured with Dy alone, in other stacks: about −0.25 V from a 1 nm cap, of which an unknown share reached the interface (Van Elshocht et al., Journal of Vacuum Science and Technology B 27, 209, 2009). No measured shift was compared for Rb.", "limits": "There is no silicon channel, gate metal or fixed charge, and the layer was put at the interface by hand. The potentials have no explicit long-range electrostatics. PET-MAD's energies favour large dipoles more than r²SCAN's do, so it probably exaggerates differences between layers. The slab's free faces can set its gap. The melt's height is fixed by an assumed volume for each oxide, which the added thickness mostly repeats.", "note": "This is one small glass. Its step scatters from glass to glass by 0.6 to 1.2 V, depending on the layer, so only the mean of many is a prediction. A state's shares are as our DFT code divides it among the atoms, and another division would give other shares.", "caution": "Some of these results are doubtful; see the notes after them.", "zero_of_the_shifts": "The blank only adds HfO₂ to HfO₂, which should shift nothing, yet its vacuum step lies 0.26 ± 0.05 V from that of the stack with no layer, for an unknown cause. So the zero of these shifts is unsure by about that much, and those from the blank were mostly more negative than the measured ones.", "threshold_shift_of_all_cells_V": {"mean": -0.789, "standard_error": 0.092, "cells": 127, "mean_from_the_stack_with_no_layer": -0.521}, "r2SCAN": {"vacuum_step_hafnia_less_silica_eV": 0.035, "slab_gap_eV": 3.982, "highest_filled_state_shares": {"Si": 0.0, "O": 0.95, "Hf": 0.05, "Dy": 0.0, "Rb": 0.0}, "lowest_empty_state_shares": {"Si": 0.18, "O": 0.68, "Hf": 0.06, "Dy": 0.06, "Rb": 0.03}, "threshold_shift_V": -1.543, "largest_force_left_eV_per_angstrom": 0.116, "dopants": {"Dy": {"effective_coordination_number": 4.82, "oxygen_bond_angstrom": 2.24, "share_of_its_oxygens_on_Si": 0.36, "share_of_its_oxygens_on_Hf": 0.68}, "Rb": {"effective_coordination_number": 7.15, "oxygen_bond_angstrom": 3.056, "share_of_its_oxygens_on_Si": 0.69, "share_of_its_oxygens_on_Hf": 0.38}}, "Si_O_Si_bridges": 43, "oxygens_on_one_Si": 10, "O_O_bonds": 0}, "structure_from_the_learned_potentials": {"cell_angstrom": [10.5, 10.5, 30.0], "elements": "Si O O O O O O Si O Si O O Si O Si Si O O O O O O O Si O Si Si Si O Si O O Si O Si O O O Si Si O O O O O O Si Si O O O O O O Si Si O O O O O Si Si O O O O Si O Si O Si O Hf Hf O Hf Hf Hf O O Hf Hf O O Hf Hf O Hf O O O O O O O Hf O Hf Hf O O O Hf O O O O O O Hf O O Hf O O O Hf O O O Hf O O O Hf O Hf O O O O O O O Hf Hf O Hf Hf O O O O O O Dy O O Dy Dy O Rb O Dy O O Dy O Rb O Dy", "tags": "000101010101000101100110101010011100000101101001111000110010110010111110122221212221221211212122211112212211221111111222222112211121212112212111111111111111111111", "positions_angstrom": [[4.192, 7.309, 6.583], [10.113, 2.678, 7.259], [5.676, 0.878, 5.461], [4.1, 4.917, 12.564], [7.445, 2.252, 6.967], [6.774, 6.481, 12.849], [2.158, 2.069, 6.738], [5.644, 9.918, 11.414], [2.629, 6.923, 6.356], [3.207, 1.178, 12.582], [1.363, 6.406, 8.684], [2.597, 6.222, 10.886], [7.486, 5.762, 8.918], [6.693, 7.176, 8.804], [5.198, 10.013, 6.28], [8.316, 0.292, 10.078], [8.448, 8.192, 6.717], [7.778, 5.519, 10.53], [8.62, 7.949, 11.518], [10.499, 6.681, 6.316], [5.989, 3.708, 5.593], [3.716, 3.66, 10.289], [0.57, 8.029, 10.557], [3.377, 1.341, 7.533], [10.327, 1.001, 13.748], [1.363, 6.176, 7.056], [0.789, 10.208, 13.903], [5.959, 2.256, 6.344], [8.252, 9.436, 14.494], [1.162, 3.162, 7.419], [6.44, 9.789, 7.302], [9.265, 5.89, 12.867], [1.16, 6.542, 10.241], [9.56, 10.375, 11.045], [8.837, 1.728, 7.564], [5.156, 6.067, 6.224], [8.263, 9.516, 9.12], [6.666, 4.734, 7.964], [5.213, 7.354, 9.421], [0.038, 4.954, 12.367], [4.788, 8.552, 5.677], [4.392, 0.42, 11.74], [4.979, 5.958, 10.199], [4.737, 2.256, 7.444], [9.322, 3.158, 14.989], [1.644, 3.34, 8.975], [6.424, 5.077, 6.37], [10.407, 2.611, 13.974], [0.636, 9.463, 15.318], [3.845, 2.32, 13.585], [10.149, 3.384, 12.51], [8.926, 6.031, 8.234], [8.643, 1.626, 9.172], [3.774, 10.405, 6.95], [6.678, 9.566, 14.351], [8.014, 6.47, 11.888], [4.245, 7.67, 8.181], [7.83, 5.786, 5.869], [5.248, 8.682, 10.419], [1.404, 4.589, 6.733], [0.184, 8.994, 12.906], [9.978, 8.846, 11.438], [8.938, 6.659, 6.724], [8.978, 0.225, 6.952], [2.288, 0.107, 13.391], [2.813, 1.052, 9.031], [0.178, 5.382, 10.809], [2.617, 2.466, 9.958], [2.252, 1.911, 11.444], [3.817, 5.153, 10.999], [6.863, 0.401, 10.821], [8.029, 9.513, 7.509], [7.523, 6.589, 19.892], [9.489, 1.424, 24.112], [4.242, 9.257, 23.011], [0.743, 7.818, 24.536], [5.99, 1.422, 24.113], [1.381, 3.184, 19.094], [9.489, 6.673, 24.111], [4.332, 6.229, 19.732], [2.491, 8.141, 22.719], [7.739, 9.26, 23.014], [2.491, 6.67, 24.108], [4.643, 3.748, 20.886], [0.737, 5.378, 24.478], [0.74, 4.007, 23.01], [2.843, 4.221, 14.006], [7.735, 5.38, 24.484], [2.464, 10.238, 20.309], [0.692, 9.348, 20.996], [7.741, 2.572, 24.538], [8.961, 8.349, 18.056], [5.991, 2.893, 22.723], [4.256, 0.821, 19.916], [7.742, 7.822, 24.539], [4.24, 7.819, 24.537], [7.739, 4.01, 23.012], [3.43, 9.339, 16.541], [7.642, 6.869, 17.827], [5.873, 10.055, 20.252], [0.952, 4.62, 20.54], [2.49, 2.89, 22.717], [4.238, 2.569, 24.537], [4.127, 5.376, 17.835], [7.736, 0.131, 24.487], [9.478, 0.171, 22.527], [2.362, 6.242, 18.023], [0.652, 3.424, 17.373], [0.743, 2.569, 24.536], [2.486, 0.166, 22.526], [5.031, 2.539, 19.242], [7.721, 4.126, 20.95], [10.37, 6.937, 20.12], [5.2, 9.903, 16.777], [5.206, 1.447, 17.378], [0.49, 6.664, 15.849], [8.925, 5.318, 18.191], [0.741, 9.257, 23.01], [9.489, 8.145, 22.723], [5.986, 0.17, 22.527], [0.737, 0.128, 24.48], [4.24, 4.008, 23.01], [2.487, 5.416, 22.525], [6.856, 1.45, 19.962], [5.697, 6.476, 17.13], [5.991, 6.67, 24.112], [5.984, 5.419, 22.525], [5.98, 5.309, 20.42], [1.6, 1.333, 19.611], [5.912, 4.298, 18.626], [4.241, 0.128, 24.482], [8.151, 6.457, 15.832], [5.991, 8.143, 22.723], [4.213, 9.097, 20.955], [9.478, 5.42, 22.526], [8.784, 1.537, 20.571], [9.449, 8.758, 19.971], [9.49, 2.894, 22.723], [2.49, 1.421, 24.11], [9.376, 5.129, 20.166], [4.24, 5.377, 24.481], [3.884, 4.663, 15.638], [9.482, 0.226, 19.405], [6.51, 3.964, 14.859], [6.162, 9.369, 12.822], [7.73, 9.35, 20.909], [6.13, 6.035, 14.928], [6.052, 9.237, 18.452], [1.322, 5.338, 13.246], [1.716, 8.157, 16.999], [9.944, 4.795, 16.328], [3.366, 3.517, 18.466], [9.146, 0.78, 16.695], [5.94, 8.508, 15.351], [5.251, 2.511, 15.456], [6.068, 0.46, 15.017], [9.732, 3.013, 19.743], [2.144, 6.73, 20.245], [1.406, 2.954, 14.474], [7.001, 3.182, 12.245], [2.129, 8.738, 19.055], [9.594, 7.734, 14.669]]}, "structure_after_r2SCAN": {"cell_angstrom": [10.5, 10.5, 30.0], "elements": "Si O O O O O O Si O Si O O Si O Si Si O O O O O O O Si O Si Si Si O Si O O Si O Si O O O Si Si O O O O O O Si Si O O O O O O Si Si O O O O O Si Si O O O O Si O Si O Si O Hf Hf O Hf Hf Hf O O Hf Hf O O Hf Hf O Hf O O O O O O O Hf O Hf Hf O O O Hf O O O O O O Hf O O Hf O O O Hf O O O Hf O O O Hf O Hf O O O O O O O Hf Hf O Hf Hf O O O O O O Dy O O Dy Dy O Rb O Dy O O Dy O Rb O Dy", "tags": "000101010101000101100110101010011100000101101001111000110010110010111110122221212221221211212122211112212211221111111222222112211121212112212111111111111111111111", "positions_angstrom": [[4.192, 7.309, 6.583], [10.113, 2.678, 7.259], [5.676, 0.878, 5.461], [4.058, 4.877, 12.618], [7.445, 2.252, 6.967], [6.726, 6.345, 12.843], [2.158, 2.069, 6.738], [5.609, 9.89, 11.378], [2.629, 6.923, 6.356], [3.069, 0.977, 12.528], [1.363, 6.406, 8.684], [2.53, 6.189, 10.928], [7.486, 5.762, 8.918], [6.693, 7.176, 8.804], [5.198, 10.013, 6.28], [8.286, 0.288, 10.083], [8.448, 8.192, 6.717], [7.71, 5.402, 10.493], [8.516, 7.807, 11.453], [10.499, 6.681, 6.316], [5.989, 3.708, 5.593], [3.663, 3.647, 10.354], [0.469, 7.961, 10.5], [3.377, 1.341, 7.533], [10.199, 0.761, 13.626], [1.363, 6.176, 7.056], [0.64, 9.96, 13.86], [5.959, 2.256, 6.344], [8.085, 9.314, 14.552], [1.162, 3.162, 7.419], [6.44, 9.789, 7.302], [9.18, 5.69, 12.781], [1.106, 6.482, 10.239], [9.481, 10.283, 11.069], [8.837, 1.728, 7.564], [5.156, 6.067, 6.224], [8.263, 9.516, 9.12], [6.666, 4.734, 7.964], [5.213, 7.354, 9.421], [-0.051, 4.765, 12.248], [4.788, 8.552, 5.677], [4.298, 0.305, 11.69], [4.922, 5.979, 10.224], [4.737, 2.256, 7.444], [9.059, 2.92, 14.687], [1.644, 3.34, 8.975], [6.424, 5.077, 6.37], [10.247, 2.375, 13.796], [0.454, 9.22, 15.266], [3.696, 2.094, 13.55], [10.075, 3.181, 12.317], [8.926, 6.031, 8.234], [8.643, 1.626, 9.172], [3.774, 10.405, 6.95], [6.518, 9.382, 14.321], [7.934, 6.328, 11.852], [4.245, 7.67, 8.181], [7.83, 5.786, 5.869], [5.23, 8.692, 10.356], [1.404, 4.589, 6.733], [0.02, 8.753, 12.883], [9.859, 8.724, 11.403], [8.938, 6.659, 6.724], [8.978, 0.225, 6.952], [2.137, -0.123, 13.285], [2.813, 1.052, 9.031], [0.118, 5.287, 10.719], [2.589, 2.448, 9.971], [2.171, 1.824, 11.416], [3.781, 5.155, 11.053], [6.81, 0.402, 10.785], [8.029, 9.513, 7.509], [7.048, 5.998, 19.749], [8.962, 0.818, 23.957], [3.715, 8.652, 22.856], [0.216, 7.213, 24.38], [5.464, 0.817, 23.957], [0.915, 2.705, 18.897], [8.962, 6.068, 23.956], [3.873, 5.706, 19.628], [1.964, 7.535, 22.563], [7.212, 8.655, 22.859], [1.964, 6.065, 23.953], [4.13, 3.199, 20.738], [0.21, 4.772, 24.322], [0.214, 3.401, 22.854], [2.687, 3.944, 13.892], [7.208, 4.774, 24.329], [1.952, 9.747, 20.167], [0.211, 8.792, 20.842], [7.215, 1.967, 24.383], [8.487, 7.898, 17.962], [5.464, 2.287, 22.567], [3.741, 0.287, 19.756], [7.215, 7.216, 24.383], [3.713, 7.213, 24.382], [7.212, 3.404, 22.857], [3.172, 8.835, 16.337], [7.202, 6.417, 17.708], [5.364, 9.525, 20.14], [0.479, 4.131, 20.317], [1.964, 2.285, 22.562], [3.712, 1.964, 24.381], [3.706, 4.912, 17.72], [7.209, -0.475, 24.331], [8.952, -0.434, 22.372], [1.946, 5.792, 17.86], [0.166, 2.987, 17.186], [0.216, 1.963, 24.381], [1.959, -0.439, 22.371], [4.525, 2.006, 19.12], [7.232, 3.501, 20.783], [9.864, 6.42, 19.967], [4.887, 9.509, 16.649], [4.792, 0.999, 17.274], [0.124, 6.34, 15.702], [8.464, 4.834, 18.007], [0.214, 8.651, 22.855], [8.962, 7.539, 22.568], [5.459, -0.436, 22.371], [0.21, -0.478, 24.324], [3.714, 3.402, 22.854], [1.96, 4.81, 22.37], [6.32, 0.929, 19.856], [5.285, 6.055, 16.988], [5.464, 6.065, 23.956], [5.458, 4.814, 22.37], [5.5, 4.752, 20.285], [1.118, 0.836, 19.39], [5.429, 3.768, 18.465], [3.714, -0.478, 24.327], [7.794, 6.151, 15.708], [5.465, 7.538, 22.568], [3.685, 8.557, 20.793], [8.951, 4.814, 22.37], [8.245, 1.135, 20.458], [8.945, 8.272, 19.872], [8.963, 2.289, 22.568], [1.964, 0.816, 23.954], [8.885, 4.616, 19.995], [3.713, 4.771, 24.326], [3.596, 4.309, 15.569], [8.948, -0.241, 19.379], [6.259, 3.71, 14.868], [6.148, 9.281, 12.739], [7.173, 8.714, 20.764], [5.772, 5.766, 14.792], [5.614, 8.754, 18.322], [1.232, 5.108, 13.13], [1.424, 7.749, 16.842], [9.558, 4.481, 16.167], [2.891, 3.04, 18.287], [9.048, 0.564, 16.693], [5.752, 8.234, 15.193], [5.001, 2.231, 15.473], [5.81, 0.219, 14.967], [9.261, 2.516, 19.55], [1.641, 6.249, 20.076], [1.215, 2.721, 14.361], [7.022, 3.02, 12.38], [1.647, 8.266, 18.892], [9.245, 7.483, 14.612]]}, "notes_on_the_results": {"known_limit": "Where our DFT code holds a lanthanide's 4f shell in the core, it uses pslibrary's PAW files with an added f projector. That projector was set by agreement with VASP, so a repeat in VASP isn't wholly independent. "}, "run_times": ["melt and quench of 2 cells with the learned potential PET-MAD, 64 runs (162 atoms): 2,013 to 7,165 s each on 4 vCPUs (AMD EPYC, Intel Xeon).", "r²SCAN relaxation in our DFT code, 127 runs (162 atoms): 134 to 1,082 s each on 16 vCPUs (AMD EPYC, Intel Xeon).", "HSE06 single point in our DFT code, 4 runs (162 atoms): 441 to 840 s each on 16 vCPUs (AMD EPYC, Intel Xeon)."]}